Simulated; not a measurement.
{"formula": "V(BF4)2", "space_group": "C2/c", "property": "electric field gradients and quadrupole couplings", "method": {"name": "r²SCAN+U (U = 1 eV on V)", "program": "dft", "known_error": "In our tests on 74 crystals, none a known magnet or with a U, 83 quadrupole couplings lay typically 10% from the measured ones, but small ones can be far off, and in four salts with nearly degenerate d orbitals Fe's Mössbauer splittings were mostly 1.6 to 3 times too large."}, "notes": ["The gradients are for atoms at rest. Vzz is the tensor's principal value of largest size. A coupling is the size of eQVzz/h, for the isotope's tabulated quadrupole moment Q (Stone, IAEA, INDC(NDS)-0833, 2021). A site's number counts its element's sites in the structure's order.", "The gradients are those of the magnetic state, whose order, uneven filling of the orbitals or slight distortion can give a site a gradient or an asymmetry that the structure's symmetry forbids. Where it makes a site's atoms differ, the largest is given. An NQR line leaves out the hyperfine field of that order, which would split it.", "The remaining notes are on the crystal's structure and ground state.", "In our tests on five chlorides and bromides, the gap in r²SCAN with a U was up to 1.5 eV too narrow. We have tested no fluoride, whose gap may be several eV too narrow.", "r²SCAN+U can choose the wrong magnetic order, or give one to a crystal that really has none."], "caution": "The crystal's structure or ground state is in some doubt; see the notes after the results.", "values": {"sites": {"V": {"Vzz_1e21_V_per_m2": 0.41, "asymmetry": 0.38, "isotope": "51V", "quadrupole_coupling_size_MHz": 0.521, "highest_NQR_line_MHz": 0.11}, "B": {"Vzz_1e21_V_per_m2": -0.77, "asymmetry": 0.26, "Vzz_axis": "towards a neighbouring F", "isotope": "11B", "quadrupole_coupling_size_MHz": 0.755, "highest_NQR_line_MHz": 0.382}, "F1": {"Vzz_1e21_V_per_m2": 15.4, "asymmetry": 0.17}, "F2": {"Vzz_1e21_V_per_m2": 15.8, "asymmetry": 0.13}, "F3": {"Vzz_1e21_V_per_m2": 16.1, "asymmetry": 0.23}, "F4": {"Vzz_1e21_V_per_m2": 14.5, "asymmetry": 0.01}}}, "structure": {"cell": {"a": 9.981, "b": 7.797, "c": 9.245, "beta": 121.08}, "sites": [["V", "4e", 0, 0.1617, 0.25], ["B", "8f", 0.219, 0.0577, 0.6508], ["F", "8f", 0.1244, 0.1731, 0.5149], ["F", "8f", 0.1408, 0.0315, 0.7408], ["F", "8f", 0.1394, 0.3555, 0.2393], ["F", "8f", 0.2427, 0.0904, 0.0931]], "relaxed_in": "r²SCAN+U (U = 1 eV on V)", "starting_structure": "a guess, made by putting other elements into another crystal's structure, and relaxing or resizing it with learned potentials"}, "ground_state": {"method": "r²SCAN+U", "program": "dft", "energy_above_hull_meV_per_atom": 0, "magnetic_order": "ferromagnetic", "kind_of_order_is_decided_in_this_method": false}, "notes_on_the_results": {"notes": ["By Löwdin's projections, B's p orbital along the axis of Vzz holds 0.50 electrons, and the two across it 0.50 each on average. These counts move charge from anions to cations, so they compare only between sites with like neighbours, and to about 0.03 electron. In our tests an imbalance of under 0.2 electron followed the gradient poorly.", "The remaining notes are on the crystal's structure and ground state.", "The crystal's relaxation moved far from the starting structure.", "The magnetic order is undecided, since the lowest states are too close to rank with confidence.", "The gap depends on the order: in r²SCAN+U and on the same k-points, another state, with opposed spins and no net moment, has a gap that is 0.06 eV wider."]}, "run_times": {"this_property": ["r²SCAN+U single point with electric field gradients (22 atoms, 128 k-points, spin-polarised): 46 s on 16 vCPUs (Intel Xeon).", "r²SCAN+U single point (22 atoms, 128 k-points, spin-polarised): 90 s on 16 vCPUs (Intel Xeon).", "Together these used 36 vCPU-minutes."]}}